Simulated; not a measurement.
{"formula": "Ba5InBr5", "space_group": "C2/m", "property": "electric field gradients and quadrupole couplings", "method": {"name": "r²SCAN+rVV10", "program": "dft", "known_error": "In our tests on 74 crystals, 83 quadrupole couplings of various elements lay typically 10% from the measured ones, and within 25% four times in five, though small ones can be far off."}, "notes": ["The gradients are for atoms at rest. Vzz is the tensor's principal value of largest size. A coupling is the size of eQVzz/h, for the isotope's tabulated quadrupole moment Q (Stone, IAEA, INDC(NDS)-0833, 2021). A site's number counts its element's sites in the structure's order.", "Spin–orbit coupling is left out, which can move the gradients at and beside In. In our tests it moved some heavy elements' by next to nothing, and Bi's in Bi₂Se₃ by over half."], "caution": "Some of these results are doubtful; see the notes after them.", "values": {"sites": {"Ba1": {"Vzz_1e21_V_per_m2": -18.0, "asymmetry": 0.09, "isotope": "137Ba", "quadrupole_coupling_size_MHz": 102, "highest_NQR_line_MHz": 51.3}, "Ba2": {"Vzz_1e21_V_per_m2": -8.93, "asymmetry": 0.18, "isotope": "137Ba", "quadrupole_coupling_size_MHz": 50.9, "highest_NQR_line_MHz": 25.6}, "Ba3": {"Vzz_1e21_V_per_m2": -8.93, "asymmetry": 0.0, "isotope": "137Ba", "quadrupole_coupling_size_MHz": 51.0, "highest_NQR_line_MHz": 25.5}, "In": {"Vzz_1e21_V_per_m2": 7.03, "asymmetry": 0.56, "isotope": "115In", "quadrupole_coupling_size_MHz": 131, "highest_NQR_line_MHz": 21.3}, "Br1": {"Vzz_1e21_V_per_m2": -6.28, "asymmetry": 0.59, "Vzz_axis": "along b", "isotope": "79Br", "quadrupole_coupling_size_MHz": 46.8, "highest_NQR_line_MHz": 24.8}, "Br2": {"Vzz_1e21_V_per_m2": -3.84, "asymmetry": 0.33, "Vzz_axis": "at 88° to its shortest bond (to Ba)", "isotope": "79Br", "quadrupole_coupling_size_MHz": 28.7, "highest_NQR_line_MHz": 14.6}, "Br3": {"Vzz_1e21_V_per_m2": -2.16, "asymmetry": 0.77, "Vzz_axis": "towards a neighbouring Ba", "isotope": "79Br", "quadrupole_coupling_size_MHz": 16.1, "highest_NQR_line_MHz": 8.8}}}, "structure": {"cell": {"a": 15.047, "b": 6.701, "c": 9.695, "beta": 108.71}, "sites": [["Ba", "2a", 0, 0, 0], ["Ba", "4i", 0.3401, 0, 0.6714], ["Ba", "4i", 0.3372, 0, 0.166], ["In", "2b", 0, 0.5, 0], ["Br", "2d", 0, 0.5, 0.5], ["Br", "4i", 0.1717, 0, 0.8318], ["Br", "4i", 0.1753, 0, 0.3419]], "relaxed_in": "r²SCAN+rVV10", "starting_structure": "a calculated one from the Alexandria database"}, "ground_state": {"method": "r²SCAN+rVV10", "program": "dft", "energy_above_hull_meV_per_atom": 74, "magnetic_order": "none"}, "notes_on_the_results": {"notes": ["By Löwdin's projections, Br1's p orbital along the axis of Vzz holds 1.88 electrons, and the two across it 1.79 each on average; Br2's p orbital along the axis of Vzz holds 1.82 electrons, and the two across it 1.79 each on average; Br3's p orbital along the axis of Vzz holds 1.83 electrons, and the two across it 1.79 each on average. These counts move charge from anions to cations, so they compare only between sites with like neighbours, and to about 0.03 electron. In our tests an imbalance of under 0.2 electron followed the gradient poorly.", "At Ba1, Ba2, Ba3 and In, a coarser mesh of k-points may change the gradient by up to a quarter, or by 0.04 × 10²¹ V/m² where it is small."]}, "run_times": {"this_property": ["r²SCAN+rVV10 single point with electric field gradients, 2 runs (11 atoms): 19 s (200 k-points) and 65 s (450 k-points) on 16 vCPUs (Intel Xeon).", "r²SCAN+rVV10 single point (11 atoms, 200 k-points): 18 s on 16 vCPUs (Intel Xeon).", "Together these used 27 vCPU-minutes."]}}